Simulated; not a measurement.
{"formula": "KBaBP2O8", "space_group": "Cc", "property": "Bader charges", "method": {"name": "r²SCAN, with Bader's analysis of the density", "program": "our DFT code", "known_error": "In our tests on over 100 crystals, our DFT code's and VASP's mean charges of an element differed by 0.01 e in the median, and by about 0.3 e at most, in perchlorates, where our DFT code's match a calculation with all the electrons."}, "notes": ["Sites are numbered by element in the order of the structure's list, and are given only where an element's atoms differ by 0.05 e or more.", "A Bader charge is not an oxidation state: in a salt it's usually smaller, and in an alloy it also counts how the atoms share the space.", "Our own script averages the atoms' charges, and gives any maximum of the density on a bond between two like atoms of a non-metal or metalloid to those atoms.", "The remaining notes are on the crystal's structure and ground state.", "The gap in r²SCAN is typically 20 to 30% too narrow, by our tests."], "structure": {"cell": {"a": 10.176, "b": 10.166, "c": 8.723, "beta": 124.07}, "sites": [["K", "4a", 0, 0.0733, 0], ["Ba", "4a", 0.1139, 0.3105, 0.4979], ["B", "4a", 0.4274, 0.1347, 0.2452], ["P", "4a", 0.2492, 0.3273, 0.9907], ["P", "4a", 0.3549, 0.0711, 0.4993], ["O", "4a", 0.0708, 0.2856, 0.8494], ["O", "4a", 0.1784, 0.0617, 0.4087], ["O", "4a", 0.2659, 0.4653, 0.0623], ["O", "4a", 0.2946, 0.2252, 0.1486], ["O", "4a", 0.3382, 0.3037, 0.9003], ["O", "4a", 0.4003, 0.0469, 0.3561], ["O", "4a", 0.4237, 0.1979, 0.6072], ["O", "4a", 0.4491, 0.0511, 0.1248]], "relaxed_in": "r²SCAN", "starting_structure": "a calculated one from the Materials Project"}, "values": {"mean_charges_e": {"K": 0.89, "Ba": 1.71, "B": 2.47, "P": 3.87, "O": -1.6}, "charges_of_unlike_sites_e": {"O1": -1.62, "O2": -1.57, "O3": -1.58, "O4": -1.62, "O5": -1.58, "O6": -1.63, "O7": -1.58, "O8": -1.63}, "mean_basin_volumes_Å3": {"K": 20.3, "Ba": 25.6, "B": 1.1, "P": 2.9, "O": 16.5}}, "ground_state": {"method": "r²SCAN", "program": "our DFT code", "energy_above_hull_meV_per_atom": 0, "magnetic_order": "none"}, "run_times": {"this_property": ["Our DFT code, r²SCAN single point with Bader charges (26 atoms, 120 k-points): 27 s on 16 vCPUs (Intel Xeon)."]}}